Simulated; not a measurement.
{"formula": "Ag2Mo2O7", "space_group": "P-1", "property": "the electronic and static permittivities, Born charges and optical vibrations at Γ", "method": {"name": "the dielectric response, starting from the crystal as relaxed in PBE+D3", "program": "our DFT code", "run_in": "PBE+D3", "as_run": ["Our DFT code calculated the response to a field and the vibrations at Γ by perturbation theory in PBE+D3, for the relaxed crystal."], "by_quantity": ["birefringence: PBE+D3, of the electrons alone, at long wavelengths; in size", "refractive index: PBE+D3, of the electrons alone, at long wavelengths"], "in_general": "Perturbation theory gives the electronic permittivity and, except in most magnets, the Born charges. Where it can't take the ground state's functional, another stands in. Harmonic vibrations give the ions' part. Against measurements, r²SCAN's electronic permittivity was typically 5% off (HSE06's 2%), at worst 31% high or 66% low, and the top frequency 3%. Across 120 crystals, r²SCAN's static permittivity was typically 4% off below 20, and 21% above. Our DFT code gives the electrons' response and force constants. A repeat uses VASP. Our own scripts take slopes where runs give only forces or Berry phases, impose symmetry and sum rules, find the modes, and apply Gonze and Lee's formulas."}, "notes": ["Our DFT code calculated the response to a field and the vibrations at Γ by perturbation theory in PBE+D3, for the relaxed crystal."], "structure": {"cell": {"a": 6.081, "b": 7.631, "c": 7.646, "alpha": 111.71, "beta": 91.91, "gamma": 113.35}, "sites": [["Ag", "2i", 0.1889, 0.193, 0.2088], ["Ag", "2i", 0.2305, 0.7238, 0.5431], ["Mo", "2i", 0.2406, 0.7266, 0.0406], ["Mo", "2i", 0.3307, 0.3235, 0.7463], ["O", "2i", 0.0753, 0.3785, 0.8926], ["O", "2i", 0.1354, 0.7411, 0.8304], ["O", "2i", 0.1659, 0.0549, 0.6685], ["O", "2i", 0.2561, 0.3839, 0.5592], ["O", "2i", 0.3544, 0.6466, 0.2683], ["O", "2i", 0.3736, 0.9887, 0.21], ["O", "2i", 0.4949, 0.3375, 0.0373]], "relaxed_in": "PBE+D3", "starting_structure": "a measured one from the Crystallography Open Database"}, "values": {"electronic_permittivity": 6.09, "static_permittivity": 19.3, "refractive_index": 2.467, "birefringence": 0.304, "lowest_optical_vibration_at_Γ_in_cm⁻¹": 34, "highest_vibration_at_Γ_without_the_longitudinal_shift_in_cm⁻¹": 896, "highest_vibration_at_Γ_with_the_longitudinal_shift_in_cm⁻¹": 913}, "notes_on_the_results": {"notes": ["Electronic permittivity ε∞, with the ions held: principal values of 5.33, 6.09 and 6.83, with a mean of 6.09. Well below the gap and above the vibrations, the mean gives a refractive index of 2.467, and the birefringence is 0.304.", "Born charges in e, as means over directions, with their range over an element's sites: Ag +1.31 to +1.37, Mo +5.42 to +5.80, O −2.80 to −1.41.", "Static permittivity, with the ions free and the cell held: principal values of 11.2, 19.3 and 27.4, with a mean of 19.3. Of the 13.2 that the ions add to the mean, 2.81 comes from the vibration at 57 cm⁻¹ (kinetic energy 75% Ag, 13% Mo and 12% O), 1.78 from that at 48 cm⁻¹ (77% Ag and 13% Mo) and 1.23 from that at 37 cm⁻¹ (93% Ag). The polar vibrations' mean frequency, weighted by what each adds and taken over inverse squares, is 68 cm⁻¹.", "Optical vibrations at Γ, without the longitudinal shift, run from 34 to 896 cm⁻¹, and number 63. The lowest one's kinetic energy is 98% Ag, and the highest one's 90% O and 10% Mo. With the field that a long polar wave brings, the highest frequency in any direction is 913 cm⁻¹."]}, "run_times": {"this_calculation": ["Our DFT code, PBE+D3 DFPT Γ-point phonons, permittivity and Born charges with their ground state (22 atoms, 64 k-points, 240-point k-mesh for the field's response in a reduced basis): 13 min on 16 vCPUs (AMD EPYC)."]}}